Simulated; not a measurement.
{"formula": "CeY3S6", "space_group": "P2_1/m", "property": "a calculation that gave no result", "of": {"calculation": "the dielectric response"}, "method": {"name": "the dielectric response, for the crystal as relaxed in r²SCAN", "program": "dft"}, "notes": ["Perturbation theory here doesn't take r²SCAN with spin. So this calculation moves atoms for the vibrations and the Born charges, and takes the electronic permittivity from HSE06, or failing that from PBEsol. It also repeats the whole in PBEsol, for comparison.", "The remaining notes are on the crystal's structure and ground state.", "r²SCAN leaves the 4f electron of trivalent Ce at the Fermi level, which can make an insulator a metal. A partly filled 4f shell has several states in r²SCAN, and a calculation can end in one that is up to 0.1 eV per atom above the lowest.", "Beside the open 4f shell of trivalent Ce, Eu or Yb, the gap in r²SCAN usually opens at the 4f levels, and was 4 to 8 times too narrow in our tests on five oxides.", "r²SCAN can choose the wrong magnetic order, or give one to a crystal that really has none."], "caution": "The crystal's structure or ground state is in some doubt; see the notes after the results.", "structure": {"cell": {"a": 11.098, "b": 4.008, "c": 11.361, "beta": 108.73}, "sites": [["Ce", "2e", 0.0487, 0.25, 0.1936], ["Y", "2e", 0.1611, 0.25, 0.5865], ["Y", "2e", 0.4408, 0.25, 0.3328], ["Y", "2e", 0.6797, 0.25, 0.0017], ["S", "2e", 0.1177, 0.25, 0.9627], ["S", "2e", 0.395, 0.25, 0.5589], ["S", "2e", 0.4775, 0.25, 0.1114], ["S", "2e", 0.7347, 0.25, 0.7721], ["S", "2e", 0.8046, 0.25, 0.2511], ["S", "2e", 0.9178, 0.25, 0.5935]], "relaxed_in": "r²SCAN", "starting_structure": "a calculated one from the Materials Project"}, "ground_state": {"method": "r²SCAN", "program": "dft", "energy_above_hull_meV_per_atom": 0, "magnetic_order": "antiferromagnetic", "kind_of_order_is_decided_in_this_method": false}, "notes_on_the_results": {"notes": ["The electrons, or their response, did not reach self-consistency.", "The remaining notes are on the crystal's structure and ground state.", "The magnetic order is undecided, since the lowest states are too close to rank with confidence.", "The gap depends on the order: in r²SCAN and on the same k-points, another state, with a net moment of 1.0 μB per formula unit, has a gap that is 0.09 eV narrower."]}, "run_times": {"this_calculation": ["r²SCAN finite-difference Γ-point phonons with their ground state, with its SCF unconverged, 2 runs (40 atoms, 48 k-points, spin-polarised): 3.4 to 6.9 min each on 16 vCPUs (AMD EPYC)."]}}